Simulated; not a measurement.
{"formula": "Bi6CoO8(SO4)2", "space_group": "C2", "property": "lattice thermal conductivity", "of": {"temperature_K": 600}, "method": {"name": "the phonons' Boltzmann equation with three-phonon, four-phonon and isotope scattering but none by spins, and wave-like tunnelling between branches, on forces from r²SCAN+U", "program": "The DFT code, phono3py 4.13 and FourPhonon 1.3, with our own scripts for the force constants", "known_error": "In our tests near 300 K, some in PBEsol, crystals that were too anharmonic for this method or had imaginary modes came out at 0.3 to 4 times the measured value."}, "notes": ["The crystal is taken as perfectly ordered, and any mixing of its elements on one kind of site, as in a solid solution, would usually lower the conductivity, and greatly if their masses differ widely.", "The forces are those of the ferromagnetic state that was calculated, at 0 K. Heat that the spins carry is left out, and so is their scattering of phonons. That scattering would lower the lattice's part, above all where the spins are disordered. In our test at 300 K, MnF₂, MnO and MnTe, and NiO and Fe₂O₃ with a U, came out at 0.7 to 1.4 times their measured conductivities, but Cr₂O₃ at 3.4 times.", "An element's sites are numbered in the order in which the structure lists them.", "Wavevectors q are in the reciprocal axes of the conventional cell.", "The vibrations are calculated without spin–orbit coupling, which can shift them with such heavy atoms.", "The remaining notes are on the crystal's structure and ground state.", "In our tests on oxides, the gap in r²SCAN with a U missed measured ones by 0.5 eV on average, and was about as often too wide as too narrow.", "With spin–orbit coupling a gap in r²SCAN+U is usually too narrow, so it needn't be nearer the real one than the gap without.", "r²SCAN+U can choose the wrong magnetic order, or give one to a crystal that really has none."], "caution": "Some of these results are doubtful; see the notes after them.", "values": {"conductivity_W_per_m_K": null}, "structure": {"cell": {"a": 15.321, "b": 5.597, "c": 11.209, "beta": 131.02}, "sites": [["Bi", "4c", 0.0212, -0.005, 0.6934], ["Bi", "4c", 0.1541, 0.5, 0.6459], ["Bi", "4c", 0.1601, 0.5781, 0.994], ["Co", "2a", 0, 0.0243, 0], ["S", "4c", 0.1496, 0.4605, 0.2886], ["O", "2b", 0, 0.2697, 0.5], ["O", "2b", 0, 0.7502, 0.5], ["O", "4c", 0.0695, 0.4873, 0.3197], ["O", "4c", 0.0911, 0.9277, 0.9465], ["O", "4c", 0.1187, 0.237, 0.1945], ["O", "4c", 0.1325, 0.6675, 0.1912], ["O", "4c", 0.163, 0.7271, 0.813], ["O", "4c", 0.1727, 0.2308, 0.8156], ["O", "4c", 0.2294, 0.9442, 0.5659]], "relaxed_in": "r²SCAN+U (U = 2.3 eV on Co)", "starting_structure": "a calculated one from the Materials Project"}, "ground_state": {"method": "r²SCAN+U", "program": "dft", "energy_above_hull_meV_per_atom": 0, "magnetic_order": "ferromagnetic", "kind_of_order_is_decided_in_this_method": false}, "notes_on_the_results": {"notes": ["The conductivity isn't settled, since at 600 K the calculated widths of its phonons are on average 40.4% of their frequencies, counting none as over 100%, and we trust this perturbation theory only up to 8%. Without four-phonon scattering, whose calculated rates are unsure once they are so high, the mean width would be 8.1%. The fitted force constants give no imaginary phonon.", "The solution itself came to 0.95 W/(m K), as a mean over directions. That and the figures below may be far off, and count as no values. In our tests, crystals that were too anharmonic mostly came out at 0.4 to 0.9 times their measured conductivities, but CuI at 4 times. The force constants were fitted to the forces in 142 randomly displaced supercells, with Born charges found by perturbation theory with PBEsol+U, on the crystal as relaxed in that, with a U of 3.32 eV on Co.", "By direction, the solution came to 0.78 W/(m K) along a, 0.99 along b and 0.95 along c, and its principal values are 0.78, 0.99 and 1.08. The lowest lies 1° from a.", "The heat capacity is 2.60 MJ/(m³ K). In displacements as large as classical thermal motion's, the cubic forces are 19% of the harmonic ones. The strongest bonds set that figure, which says little of a loosely held atom. Over all the modes, most of which carry little heat, the phonons' widths are on average 40.4% of their frequencies, and would be 8.1% without four-phonon scattering. Four-phonon collisions make 42% of the scattering of those that carry the heat.", "Half of the heat is carried by phonons below 226 cm⁻¹, and nine tenths below 484, in a spectrum that reaches 1191 and whose widest gap runs from 640 to 972. Half is carried by free paths of over 0.32 nm, in modes that hold 1.9% of the heat capacity. Half is carried by phonons that are faster than 1.6 km/s, and half by those that live longer than 0.20 ps. These medians follow whichever modes still carry the heat, so more scattering can raise them.", "By frequency, in steps of 100 cm⁻¹ from zero, the shares of the heat are 46, 3, 13, 18, 11 and 7%, with 2% above 600. By branch, counted from the lowest at each wavevector, the first 6 carry 13, 18, 13, 0, 0 and 0%, and the other 69 together 55%.", "These are the 8 modes with the largest shares of the heat on this mesh of 270 wavevectors, each with its number of equivalent wavevectors, its frequency, speed and lifetime, and their joint share: branch 2 at q = (1/3, 0, −1/5), ×2, 15 cm⁻¹, 2.0 km/s, 5.4 ps, 4.0%; branch 1 at q = (0, 0, 1/5), ×2, 14 cm⁻¹, 1.9 km/s, 5.2 ps, 3.9%; branch 3 at q = (1/3, 0, −1/5), ×2, 23 cm⁻¹, 2.9 km/s, 2.1 ps, 3.3%; branch 2 at q = (0, 0, 1/5), ×2, 17 cm⁻¹, 2.0 km/s, 3.9 ps, 3.2%; branch 3 at q = (0, 1/9, 0), ×2, 23 cm⁻¹, 3.2 km/s, 1.6 ps, 2.8%; branch 2 at q = (0, 1/9, 0), ×2, 14 cm⁻¹, 1.8 km/s, 4.7 ps, 2.5%; branch 3 at q = (1/3, 0, 0), ×2, 33 cm⁻¹, 2.8 km/s, 1.1 ps, 1.6%; branch 2 at q = (1/3, 1/9, −1/5), ×4, 19 cm⁻¹, 1.6 km/s, 1.9 ps, 1.6%. The modes nearest Γ also stand for the longer waves that the mesh misses, so their shares, and those of the lowest frequencies, depend on the mesh. The four-phonon rates are sampled at random, so the lifetime and share of a mode that is scattered mostly that way can be far off.", "It would be 19% higher without four-phonon scattering, the same with one isotope of each element, and the same by relaxation times. Tunnelling between modes gives 91% of it, or 0.87 W/(m K), which is left out of the shares of the heat above. In grains of 100 nm, whose walls scatter every phonon, it is 0.95 W/(m K), or 100% as much. Of the heat in those grains, tunnelling aside, half is carried below 235 cm⁻¹ and nine tenths below 488, and the lowest three branches carry 42%. With the bulk crystal's tunnelling, the conductivity within such a grain is 0.78 W/(m K) along a, 0.99 along b and 0.94 along c. Tunnelling isn't calculated again for the mean values without four-phonon scattering, with one isotope of each element and in grains, but is held at 0.87 W/(m K).", "By the fitted force constants, the lowest optical mode at Γ is 54 cm⁻¹, with 62% of its kinetic energy on O (27% on O6 and 19% on O5) and 33% on Bi (16% on Bi2 and 10% on Bi3); and the lowest mode of the waves that double the cell, at q = (1, 0, 1/2), is 22 cm⁻¹, moving the atoms mostly along b, with 88% of its kinetic energy on Bi (35% on Bi1 and 32% on Bi2) and 11% on O. Under 40 cm⁻¹ the fit can be off by tens of cm⁻¹, and can hide a weak instability.", "At 600 K its phonons are strongly damped. Heat then also shifts their frequencies, which is left out, and can change the value by a third or more. The widths and the four-phonon share may be too high, and the conductivity too low, since the crystal has stiff bonds, with phonons up to 1191 cm⁻¹, and where such bonds swing, as in a molecular ion, this method can overstate four-phonon scattering.", "A separate calculation of its harmonic spectrum, by frozen waves, found no imaginary mode at its own wavevectors.", "The remaining notes are on the crystal's structure and ground state.", "The magnetic order is undecided, since the lowest states are too close to rank with confidence."]}, "run_times": {"this_property": ["Drawing of randomly displaced supercells: 4 s on 4 vCPUs (Intel Xeon).", "r²SCAN+U single point, 146 runs (spin-polarised): from 22 s (75 atoms, 2 k-points) to 4.3 min (125 atoms, 4 k-points) on 16 vCPUs, summing to 3.1 h.", "PBEsol+U single point, 2 runs (25 atoms, 24 k-points, spin-polarised): 35 to 38 s each on 4 vCPUs (AMD EPYC).", "PBEsol+U single point (25 atoms, 120 k-points, spin-polarised): 41 s on 16 vCPUs (AMD EPYC).", "PBEsol+U search for the lowest filling of the orbitals (25 atoms, 12 k-points, spin-polarised, light settings): 65 s on 4 vCPUs (AMD EPYC).", "PBEsol+U relaxation (25 atoms, 24 k-points, spin-polarised, 8 steps): 33 s on 16 vCPUs (AMD EPYC).", "PBEsol+U single point with band energies, 3 runs (25 atoms, 120 k-points, spin-polarised): from 34 s (bands at 10 k-points) to 69 s (bands at 24 k-points) on 16 vCPUs (AMD EPYC), summing to 2.7 min.", "PBEsol+U DFPT permittivity and Born charges with their ground state (25 atoms, 45 k-points, 96-point k-mesh for the field's response in a reduced basis, spin-polarised): 7.3 min on 16 vCPUs (AMD EPYC).", "phono3py and FourPhonon, phonon Boltzmann transport with three-phonon scattering and randomly sampled four-phonon processes, after a fit of force constants to given forces (25 atoms, 270 three-phonon q-points): 21 min on 16 vCPUs (Intel Xeon).", "Together these used 58 vCPU-hours."]}}